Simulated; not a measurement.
{"material": "amorphous Al₆₁Zr₃₀Si₉ oxide", "family": "amorphous high-κ oxides", "design": {"base": "Al", "second": "Si", "second_percent": 9, "third": "Zr", "third_percent": 30, "fourth": null, "fourth_percent": 0, "nitrogen": 0}, "nominal_atomic_percent": {"Al": 22.63, "O": 62.89, "Si": 3.34, "Zr": 11.13}, "method": "One cell of this glass, which learned potentials quenched from the melt and DFT then relaxed. One cell's values scatter about the glass's. Springs kept the hot anions from pairing. So fast a quench leaves more disorder than a real glass has, and the composition may really crystallise or unmix. VASP then calculated the cells in r²SCAN+rVV10 at one k-point, without spin. A cell counts as relaxed if no force is over 0.15 eV/Å. A learned potential proposes how the ions follow a strain or a field, and directions in which it slides are pinned. That can leave one cell's modulus a fifth too high. The moduli are Voigt's averages, an upper bound. Neighbours are counted within 1.32 times the cation's usual distance to its three nearest anions, and their means are over the cations. The mean bond length averages each kind of bond's median. The formation energy is from the elements' crystals and molecules, whose runs had their own cutoff and k-meshes, with no correction. The electrons' responses are plain r²SCAN's. The spectrum is of independent electrons on a finer mesh, with the empty bands raised by HSE06's shift. Tauc's line is fitted where α is 30,000 to 200,000 per cm, and no gap is given where it ends well below the cells' lowest transitions. The index is at 633 nm, from ε∞ in a finite field, with that spectrum's dispersion.", "check_against_measurements": {"summary": "Against measurements on dense films and bulk glasses of oxides and oxynitrides, this method's mean error, and its root-mean-square error in a change, were: density 1% low and 5% (45 cases); Young's modulus 18% low and 21% (29 cases); index 1% high and 3% (34 cases); dielectric constant κ 3% low and 37% (76 cases); Tauc gap 13% low and 23% (31 cases, and 1 with no value). Over amorphous materials of all sorts, they were 1% high and 2% for 50 bond lengths, and 1% high and 13% for 53 coordination numbers. No formation energy or thermal conductivity was compared.", "properties": {"density": {"bar": "met", "least_change_taken_as_resolved": "12%"}, "Young's modulus": {"bar": "missed, with an error in a change of 21% (23% among films), against a bar of 11% and 64% for predicting no change", "least_change_taken_as_resolved": "26%"}, "refractive index": {"bar": "missed, with an error in a change of 4.1% among films, against a bar of 3.5% and 19% for predicting no change", "least_change_taken_as_resolved": "7%"}, "dielectric constant κ": {"bar": "missed, with an error in a change of 37% (45% among films), against a bar of 15% and 90% for predicting no change", "least_change_taken_as_resolved": "57%"}, "Tauc gap": {"bar": "missed, with an error in a change of 23%, against a bar of 9% and 39% for predicting no change", "least_change_taken_as_resolved": "26%"}, "mean bond length": {"bar": "missed, with an error in a change of 2.7% among films, against a bar of 2% and 22% for predicting no change", "least_change_taken_as_resolved": "4%"}, "mean coordination number": {"bar": "missed, with an error in a change of 13% (15% among films), against a bar of 10% and 69% for predicting no change", "least_change_taken_as_resolved": "17%"}}}, "known_limit": "In the comparison with measurements, five of nine films with much La or Zr had a calculated κ of 1.6 to 1.8 times the measured one, though two of LaLuO₃ had a third too little. So a rise in κ that comes from adding either may not be real.", "atoms_in_the_cell": {"Al": 22, "O": 61, "Si": 3, "Zr": 11}, "density_g_per_cm3": 3.863, "youngs_modulus_gpa": 129.443, "mean_coordination": 4.972, "mean_bond_length_angstrom": 1.918, "formation_energy_ev_per_atom": -3.33, "static_dielectric_constant": 11.627, "refractive_index": 1.832, "tauc_gap_ev": 5.504, "bulk_modulus_gpa": 111.506, "shear_modulus_gpa": 49.537, "electronic_dielectric_constant": 3.28, "hse06_gap_between_levels_at_gamma_ev": 5.311, "failures": [], "structure_from_the_learned_potential": {"cubic_cell_side_angstrom": 10.45, "positions_angstrom": {"Al": [[9.456, 0.18, 1.566], [3.748, 0.683, 1.653], [4.128, 2.46, 6.448], [9.789, 6.958, 2.95], [1.917, 10.439, 6.913], [7.255, 8.005, 8.024], [7.646, 8.295, 0.683], [0.386, 9.894, 9.44], [2.911, 0.733, 4.541], [2.048, 5.99, 5.693], [5.008, 8.761, 4.955], [4.416, 5.821, 4.785], [7.527, 2.382, 6.433], [1.448, 8.766, 1.194], [3.504, 7.997, 7.397], [3.199, 1.205, 9.182], [10.079, 1.062, 4.663], [8.713, 0.082, 7.784], [8.16, 9.718, 4.232], [6.633, 4.765, 2.834], [5.485, 0.075, 7.474], [7.491, 7.064, 4.88]], "O": [[0.808, 2.816, 10.229], [1.978, 8.717, 6.873], [3.423, 4.855, 9.897], [7.21, 2.623, 0.114], [7.406, 4.077, 6.671], [8.817, 2.231, 5.213], [5.932, 4.565, 9.21], [8.384, 1.806, 7.837], [3.129, 2.655, 8.101], [0.639, 10.358, 0.953], [9.03, 10.16, 5.797], [5.85, 1.658, 6.597], [9.743, 4.811, 5.696], [2.706, 5.426, 4.173], [10.091, 9.391, 7.873], [7.9, 9.935, 1.262], [0.648, 8.248, 10.128], [5.336, 10.361, 1.61], [8.932, 7.264, 1.399], [2.63, 3.666, 2.284], [1.193, 0.545, 5.368], [0.955, 5.492, 0.252], [4.811, 2.224, 2.299], [4.51, 7.401, 3.882], [0.259, 2.495, 3.576], [8.112, 7.464, 6.56], [5.936, 6.926, 8.321], [4.99, 4.532, 3.533], [3.425, 0.763, 6.362], [10.211, 3.821, 8.266], [1.703, 0.368, 8.637], [2.406, 0.971, 2.837], [0.751, 6.992, 5.237], [3.588, 2.47, 4.606], [7.15, 0.641, 3.715], [6.268, 5.043, 1.156], [0.987, 7.585, 2.401], [3.542, 7.572, 9.071], [6.044, 6.215, 5.467], [4.457, 4.199, 6.283], [4.625, 0.333, 8.915], [4.852, 9.0, 6.684], [7.102, 9.771, 7.85], [6.703, 8.653, 4.449], [1.553, 4.949, 7.052], [5.984, 7.751, 0.847], [3.057, 9.388, 1.306], [8.516, 4.738, 10.108], [3.578, 6.63, 6.279], [9.045, 7.98, 4.228], [7.855, 5.77, 3.638], [3.553, 6.748, 1.427], [10.441, 5.273, 2.915], [9.379, 0.473, 9.563], [10.075, 6.429, 7.896], [9.458, 1.925, 1.317], [9.633, 10.401, 3.313], [8.199, 7.865, 9.508], [4.064, 9.895, 4.025], [7.515, 3.271, 2.945], [2.929, 1.587, 0.404]], "Si": [[3.95, 3.263, 3.211], [10.33, 4.977, 7.153], [6.974, 4.232, 10.392]], "Zr": [[9.247, 3.883, 3.984], [4.697, 6.383, 10.064], [6.752, 1.364, 2.03], [9.839, 6.529, 10.017], [9.222, 2.538, 9.683], [4.595, 8.453, 2.158], [1.954, 5.687, 2.159], [1.164, 2.092, 1.689], [1.94, 4.044, 9.031], [5.927, 5.134, 7.205], [10.073, 8.161, 6.255]]}}, "structure_relaxed_by_dft": {"cubic_cell_side_angstrom": 10.453, "positions_angstrom": {"Al": [[9.459, 0.179, 1.559], [3.755, 0.69, 1.654], [4.129, 2.46, 6.452], [9.804, 6.965, 2.953], [1.905, 10.447, 6.909], [7.257, 8.005, 8.025], [7.648, 8.29, 0.685], [0.391, 9.901, 9.441], [2.919, 0.733, 4.544], [2.042, 5.978, 5.685], [5.013, 8.754, 4.953], [4.417, 5.823, 4.786], [7.537, 2.382, 6.435], [1.456, 8.768, 1.188], [3.493, 7.996, 7.387], [3.21, 1.203, 9.183], [10.084, 1.064, 4.659], [8.719, 0.079, 7.799], [8.166, 9.72, 4.234], [6.63, 4.765, 2.846], [5.494, 0.067, 7.469], [7.497, 7.066, 4.889]], "O": [[0.806, 2.82, 10.237], [1.968, 8.722, 6.866], [3.418, 4.85, 9.952], [7.214, 2.63, 0.116], [7.425, 4.079, 6.688], [8.829, 2.24, 5.213], [5.925, 4.574, 9.216], [8.396, 1.802, 7.839], [3.147, 2.663, 8.111], [0.642, 10.361, 0.954], [9.038, 10.166, 5.794], [5.857, 1.654, 6.601], [9.759, 4.808, 5.694], [2.711, 5.42, 4.169], [10.1, 9.399, 7.874], [7.904, 9.928, 1.273], [0.655, 8.254, 10.127], [5.341, 10.37, 1.61], [8.936, 7.262, 1.4], [2.627, 3.667, 2.283], [1.195, 0.553, 5.361], [0.944, 5.49, 0.25], [4.813, 2.228, 2.301], [4.523, 7.395, 3.877], [0.258, 2.493, 3.567], [8.117, 7.463, 6.563], [5.936, 6.933, 8.325], [4.991, 4.531, 3.54], [3.419, 0.767, 6.364], [10.209, 3.816, 8.272], [1.709, 0.373, 8.637], [2.422, 0.985, 2.84], [0.748, 6.988, 5.226], [3.59, 2.474, 4.612], [7.145, 0.641, 3.732], [6.275, 5.047, 1.169], [0.989, 7.591, 2.395], [3.517, 7.552, 9.059], [6.043, 6.227, 5.476], [4.461, 4.201, 6.286], [4.628, 0.318, 8.91], [4.847, 8.998, 6.681], [7.106, 9.768, 7.838], [6.709, 8.655, 4.453], [1.555, 4.959, 7.068], [5.984, 7.75, 0.845], [3.058, 9.406, 1.308], [8.513, 4.746, 10.103], [3.57, 6.634, 6.268], [9.048, 7.984, 4.226], [7.85, 5.767, 3.655], [3.541, 6.777, 1.425], [10.449, 5.28, 2.916], [9.379, 0.464, 9.578], [10.068, 6.431, 7.899], [9.452, 1.923, 1.317], [9.627, 10.41, 3.309], [8.205, 7.879, 9.51], [4.066, 9.895, 4.029], [7.512, 3.269, 2.948], [2.936, 1.587, 0.4]], "Si": [[3.947, 3.266, 3.216], [10.33, 4.974, 7.161], [6.969, 4.241, 10.399]], "Zr": [[9.251, 3.883, 3.978], [4.693, 6.391, 10.064], [6.757, 1.366, 2.042], [9.839, 6.536, 10.016], [9.217, 2.54, 9.69], [4.599, 8.467, 2.161], [1.961, 5.685, 2.143], [1.168, 2.091, 1.688], [1.946, 4.048, 9.045], [5.933, 5.135, 7.205], [10.086, 8.165, 6.255]]}}, "run_times": ["melt and quench on the learned potential PET-MAD-S 1.6 (with VASP's single points, to correct its pressure), 6 runs (97 to 102 atoms): 6,786 to 7,169 s each on 4 vCPUs (AMD EPYC).", "r²SCAN+rVV10 relaxation in VASP, 6 runs (97 to 102 atoms): 327 to 1,532 s each on 16 vCPUs (AMD EPYC, Intel Xeon).", "r²SCAN response to a field in VASP, 4 runs (97 to 102 atoms): 1,428 to 1,851 s each on 16 vCPUs (AMD EPYC).", "r²SCAN+rVV10 force constants in VASP, 4 runs (97 to 102 atoms): 467 to 565 s each on 16 vCPUs (AMD EPYC).", "r²SCAN+rVV10 elastic constants in VASP, 6 runs (97 to 102 atoms): 623 to 1,014 s each on 16 vCPUs (AMD EPYC).", "HSE06 levels in VASP, 4 runs (97 to 102 atoms): 145 to 217 s each on 16 vCPUs (AMD EPYC, Intel Xeon).", "r²SCAN optical spectrum in VASP, 4 runs (97 to 102 atoms): 397 to 754 s each on 16 vCPUs (AMD EPYC, Intel Xeon)."]}